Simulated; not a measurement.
{"formula": "Ga2S3", "space_group": "Cc", "property": "the optical frequencies, with the atoms that move in each", "method": {"name": "lattice dynamics at Γ, starting from the crystal as relaxed in optB88-vdW", "program": "VASP 6.6.1", "run_in": "optB88-vdW", "as_run": ["VASP calculated the vibrations at Γ from displacements in optB88-vdW, for the relaxed crystal."], "in_general": "The harmonic frequencies at the zone centre of the primitive cell are calculated in the ground state's own method and magnetic order, for a metal or an insulator. They leave out the longitudinal shift, anharmonicity and the rest of the zone, so they can't show that a crystal is stable. Against 15 or more crystals' measurements, r²SCAN's and HSE06's highest frequency was typically 2 or 3% off, more if soft. Our DFT code gives the force constants, or VASP the forces on displaced atoms, from which our own scripts take them. The scripts impose the crystal's symmetry and the acoustic sum rule, and find the modes."}, "notes": ["VASP calculated the vibrations at Γ from displacements in optB88-vdW, for the relaxed crystal."], "values": {"lowest_optical_vibration_at_Γ_in_cm⁻¹": 69, "highest_vibration_at_Γ_without_the_longitudinal_shift_in_cm⁻¹": 378}, "structure": {"cell": {"a": 11.221, "b": 6.459, "c": 7.106, "beta": 121.06}, "sites": [["Ga", "4a", 0, 0.0673, 0], ["Ga", "4a", 0.1585, 0.4029, 0.4915], ["S", "4a", 0.0241, 0.4172, 0.107], ["S", "4a", 0.2065, 0.0856, 0.6346], ["S", "4a", 0.3619, 0.4029, 0.1146]], "relaxed_in": "optB88-vdW", "starting_structure": "a measured one from the Crystallography Open Database"}, "notes_on_the_results": {"notes": ["Optical vibrations at Γ in cm⁻¹, each with the element that has the largest share of its kinetic energy: 69 (58% Ga), 78 (64% Ga), 83 (71% S), 95 (74% Ga), 109 (78% Ga), 110 (65% S), 135 (59% Ga), 140 (67% Ga), 140 (54% Ga), 150 (66% Ga), 168 (53% S), 224 (87% S), 255 (54% Ga), 268 (57% S), 277 (58% S), 285 (70% S), 299 (80% S), 305 (86% S), 308 (79% S), 310 (80% S), 323 (94% S), 324 (88% S), 326 (96% S), 367 (69% S), 369 (66% S), 378 (77% S), 378 (77% S). In a polar crystal these are the transverse frequencies.", "Each element's frequency in cm⁻¹, if one of its atoms moved in every primitive cell, all in step, with the other atoms held, as a root mean square over sites and directions: Ga 197 and S 267. The root mean square of all the frequencies at Γ, with the three acoustic ones as zero, is 242 cm⁻¹."]}, "run_times": {"this_calculation": ["VASP, optB88-vdW forces in one displaced cell for Γ phonons, 30 runs (10 atoms, 72 k-points): 88 s to 15 min each on 16 vCPUs, summing to 1.8 h."]}}